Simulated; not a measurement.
{"series": "O going under Ru(10-10)", "what_changes": "the coverage", "about": "These values are gathered from the members' own records, and the series may have further members that aren't given here. A pair of members is compared in the methods that have both. The methods disagree on it if two put it in opposite orders, each by more than any stated margin, and it's otherwise too close to tell if one is within that margin. Signs are counted likewise. A percentage is null where the mean size is within the margin. Agreement between methods doesn't show that they're right.", "quantities": [{"quantity": "the shallow state's energy over that on the face, in eV", "methods_and_checks": ["Plane-wave PAW DFT in VASP 6.6.1, with its usual datasets at 450 eV. rev-vdW-DF2 made the structures, from the proposals of the learned potential PET-MAD. RPBE, BEEF-vdW and r²SCAN+rVV10 are single points on those, with all lengths scaled to each one's own lattice. The face is an ideal one, in a small cell with no other defect, and energies are electronic unless they say otherwise. The shallow zone is the first 2 to 3 Å under the face, and the deep one the next as many. The values are for one atom going under, while any others stay on the face. Our check against measurements, mostly quoted ones, had only lone atoms in pure metals, with no halogen and only two on a lattice site. It added the interstitials' zero-point energies. For the deepest H's energy against the enthalpy of solution in the bulk, in 14 cases (H), rev-vdW-DF2 was off by a mean 0.11 eV (24% of their mean size), and by 21% in the changes between them, which met our mark. The first figure is 42% in RPBE, 52% in BEEF-vdW and 23% in r²SCAN+rVV10. For the face's state against the deepest, beside the enthalpy of segregation, in 15 cases (C, S, Si and H), rev-vdW-DF2 was off by a mean 0.29 eV (23% of their mean size), and by 56% in the changes between them, which missed our mark. The first figure is 25% in RPBE, 25% in BEEF-vdW and 30% in r²SCAN+rVV10. Those on a lattice site were off by 0.70 eV (50%) and 0.75 eV (79%), against measurements that we had marked beforehand as weak. For the barriers against measured ones, most of which are of diffusion in the bulk and were set beside the inner hop's, in 15 cases (C, H, N and O), rev-vdW-DF2 was off by a mean 0.24 eV (18% of their mean size), and by 34% in the changes between them, which missed our mark. The first figure is 17% in RPBE, 19% in BEEF-vdW and 19% in r²SCAN+rVV10."], "members": [{"member": "1.4 on each nm²", "rev-vdW-DF2": 3.68, "RPBE": 3.75, "BEEF-vdW": 3.65, "r²SCAN+rVV10": 3.71}, {"member": "4.3 on each nm²", "note": "The top before the shallow state is mainly a motion of other atoms than the one that goes in, so its prefactors are rough.", "rev-vdW-DF2": 3.32, "RPBE": 3.39, "BEEF-vdW": 3.2, "r²SCAN+rVV10": 3.37}, {"member": "10.1 on each nm²", "note": "The deep state isn't the lowest that was found. A structure with a further guest on another site lies 0.32 eV lower, in rev-vdW-DF2 on the structures' mesh, and such structures weren't sought for themselves. The top before the shallow state may be too high, as another route couldn't be settled in DFT. Its proposed saddle didn't converge.", "rev-vdW-DF2": 2.45, "RPBE": 2.49, "BEEF-vdW": 2.39, "r²SCAN+rVV10": 2.42}, {"member": "14.4 on each nm²", "note": "The state on the face isn't the lowest that was found. A structure with one of the film's atoms moved by over 1.5 Å lies 0.27 eV lower, in rev-vdW-DF2 on the structures' mesh, and such structures weren't sought for themselves.", "rev-vdW-DF2": 0.03, "RPBE": 0.03, "BEEF-vdW": 0.0, "r²SCAN+rVV10": 0.0}], "agreement": {"margin": 0.05, "all methods": {"on_each_member's_sign": {"agree": 3, "disagree": 0, "too_close_to_tell": 1}, "on_each_pair's_order": {"agree": 6, "disagree": 0}}, "RPBE against rev-vdW-DF2": {"on_each_member's_sign": {"agree": 3, "disagree": 0, "too_close_to_tell": 1}, "on_each_pair's_order": {"agree": 6, "disagree": 0}, "mean_difference": 0.045, "mean_absolute_difference_as_percent_of_the_mean_size": 1.9, "mean_absolute_difference_in_changes_between_members_as_percent_of_their_mean_size": 2.0}, "BEEF-vdW against rev-vdW-DF2": {"on_each_member's_sign": {"agree": 3, "disagree": 0, "too_close_to_tell": 1}, "on_each_pair's_order": {"agree": 6, "disagree": 0}, "mean_difference": -0.06, "mean_absolute_difference_as_percent_of_the_mean_size": 2.5, "mean_absolute_difference_in_changes_between_members_as_percent_of_their_mean_size": 2.5}, "r²SCAN+rVV10 against rev-vdW-DF2": {"on_each_member's_sign": {"agree": 3, "disagree": 0, "too_close_to_tell": 1}, "on_each_pair's_order": {"agree": 6, "disagree": 0}, "mean_difference": 0.005, "mean_absolute_difference_as_percent_of_the_mean_size": 1.5, "mean_absolute_difference_in_changes_between_members_as_percent_of_their_mean_size": 2.5}}}, {"quantity": "the deep state's energy over that on the face, in eV", "methods_and_checks": ["Plane-wave PAW DFT in VASP 6.6.1, with its usual datasets at 450 eV. rev-vdW-DF2 made the structures, from the proposals of the learned potential PET-MAD. RPBE, BEEF-vdW and r²SCAN+rVV10 are single points on those, with all lengths scaled to each one's own lattice. The face is an ideal one, in a small cell with no other defect, and energies are electronic unless they say otherwise. The shallow zone is the first 2 to 3 Å under the face, and the deep one the next as many. The values are for one atom going under, while any others stay on the face. Our check against measurements, mostly quoted ones, had only lone atoms in pure metals, with no halogen and only two on a lattice site. It added the interstitials' zero-point energies. For the deepest H's energy against the enthalpy of solution in the bulk, in 14 cases (H), rev-vdW-DF2 was off by a mean 0.11 eV (24% of their mean size), and by 21% in the changes between them, which met our mark. The first figure is 42% in RPBE, 52% in BEEF-vdW and 23% in r²SCAN+rVV10. For the face's state against the deepest, beside the enthalpy of segregation, in 15 cases (C, S, Si and H), rev-vdW-DF2 was off by a mean 0.29 eV (23% of their mean size), and by 56% in the changes between them, which missed our mark. The first figure is 25% in RPBE, 25% in BEEF-vdW and 30% in r²SCAN+rVV10. Those on a lattice site were off by 0.70 eV (50%) and 0.75 eV (79%), against measurements that we had marked beforehand as weak. For the barriers against measured ones, most of which are of diffusion in the bulk and were set beside the inner hop's, in 15 cases (C, H, N and O), rev-vdW-DF2 was off by a mean 0.24 eV (18% of their mean size), and by 34% in the changes between them, which missed our mark. The first figure is 17% in RPBE, 19% in BEEF-vdW and 19% in r²SCAN+rVV10."], "members": [{"member": "1.4 on each nm²", "rev-vdW-DF2": 4.04, "RPBE": 4.07, "BEEF-vdW": 3.99, "r²SCAN+rVV10": 4.07}, {"member": "4.3 on each nm²", "note": "The top before the shallow state is mainly a motion of other atoms than the one that goes in, so its prefactors are rough.", "rev-vdW-DF2": 3.85, "RPBE": 3.86, "BEEF-vdW": 3.78, "r²SCAN+rVV10": 3.88}, {"member": "10.1 on each nm²", "note": "The deep state isn't the lowest that was found. A structure with a further guest on another site lies 0.32 eV lower, in rev-vdW-DF2 on the structures' mesh, and such structures weren't sought for themselves. The top before the shallow state may be too high, as another route couldn't be settled in DFT. Its proposed saddle didn't converge.", "rev-vdW-DF2": 3.09, "RPBE": 3.04, "BEEF-vdW": 3.01, "r²SCAN+rVV10": 3.12}, {"member": "14.4 on each nm²", "note": "The state on the face isn't the lowest that was found. A structure with one of the film's atoms moved by over 1.5 Å lies 0.27 eV lower, in rev-vdW-DF2 on the structures' mesh, and such structures weren't sought for themselves.", "rev-vdW-DF2": 0.93, "RPBE": 0.9, "BEEF-vdW": 0.89, "r²SCAN+rVV10": 0.9}], "agreement": {"margin": 0.05, "all methods": {"on_each_member's_sign": {"agree": 4, "disagree": 0}, "on_each_pair's_order": {"agree": 6, "disagree": 0}}, "RPBE against rev-vdW-DF2": {"on_each_member's_sign": {"agree": 4, "disagree": 0}, "on_each_pair's_order": {"agree": 6, "disagree": 0}, "mean_difference": -0.01, "mean_absolute_difference_as_percent_of_the_mean_size": 1.0, "mean_absolute_difference_in_changes_between_members_as_percent_of_their_mean_size": 2.8}, "BEEF-vdW against rev-vdW-DF2": {"on_each_member's_sign": {"agree": 4, "disagree": 0}, "on_each_pair's_order": {"agree": 6, "disagree": 0}, "mean_difference": -0.06, "mean_absolute_difference_as_percent_of_the_mean_size": 2.0, "mean_absolute_difference_in_changes_between_members_as_percent_of_their_mean_size": 1.4}, "r²SCAN+rVV10 against rev-vdW-DF2": {"on_each_member's_sign": {"agree": 4, "disagree": 0}, "on_each_pair's_order": {"agree": 6, "disagree": 0}, "mean_difference": 0.015, "mean_absolute_difference_as_percent_of_the_mean_size": 1.0, "mean_absolute_difference_in_changes_between_members_as_percent_of_their_mean_size": 1.8}}}, {"quantity": "the barrier from the face to the shallow state, in eV", "methods_and_checks": ["Plane-wave PAW DFT in VASP 6.6.1, with its usual datasets at 450 eV. rev-vdW-DF2 made the structures, from the proposals of the learned potential PET-MAD. RPBE, BEEF-vdW and r²SCAN+rVV10 are single points on those, with all lengths scaled to each one's own lattice. The face is an ideal one, in a small cell with no other defect, and energies are electronic unless they say otherwise. The shallow zone is the first 2 to 3 Å under the face, and the deep one the next as many. The values are for one atom going under, while any others stay on the face. Our check against measurements, mostly quoted ones, had only lone atoms in pure metals, with no halogen and only two on a lattice site. It added the interstitials' zero-point energies. For the deepest H's energy against the enthalpy of solution in the bulk, in 14 cases (H), rev-vdW-DF2 was off by a mean 0.11 eV (24% of their mean size), and by 21% in the changes between them, which met our mark. The first figure is 42% in RPBE, 52% in BEEF-vdW and 23% in r²SCAN+rVV10. For the face's state against the deepest, beside the enthalpy of segregation, in 15 cases (C, S, Si and H), rev-vdW-DF2 was off by a mean 0.29 eV (23% of their mean size), and by 56% in the changes between them, which missed our mark. The first figure is 25% in RPBE, 25% in BEEF-vdW and 30% in r²SCAN+rVV10. Those on a lattice site were off by 0.70 eV (50%) and 0.75 eV (79%), against measurements that we had marked beforehand as weak. For the barriers against measured ones, most of which are of diffusion in the bulk and were set beside the inner hop's, in 15 cases (C, H, N and O), rev-vdW-DF2 was off by a mean 0.24 eV (18% of their mean size), and by 34% in the changes between them, which missed our mark. The first figure is 17% in RPBE, 19% in BEEF-vdW and 19% in r²SCAN+rVV10."], "members": [{"member": "1.4 on each nm²", "rev-vdW-DF2": 3.79, "RPBE": 3.8, "BEEF-vdW": 3.69, "r²SCAN+rVV10": 3.83}, {"member": "4.3 on each nm²", "note": "The top before the shallow state is mainly a motion of other atoms than the one that goes in, so its prefactors are rough.", "rev-vdW-DF2": 3.34, "RPBE": 3.39, "BEEF-vdW": 3.2, "r²SCAN+rVV10": 3.4}, {"member": "10.1 on each nm²", "note": "The deep state isn't the lowest that was found. A structure with a further guest on another site lies 0.32 eV lower, in rev-vdW-DF2 on the structures' mesh, and such structures weren't sought for themselves. The top before the shallow state may be too high, as another route couldn't be settled in DFT. Its proposed saddle didn't converge.", "rev-vdW-DF2": 2.82, "RPBE": 2.79, "BEEF-vdW": 2.65, "r²SCAN+rVV10": 2.74}, {"member": "14.4 on each nm²", "note": "The state on the face isn't the lowest that was found. A structure with one of the film's atoms moved by over 1.5 Å lies 0.27 eV lower, in rev-vdW-DF2 on the structures' mesh, and such structures weren't sought for themselves.", "rev-vdW-DF2": 0.9, "RPBE": 0.82, "BEEF-vdW": 0.65, "r²SCAN+rVV10": 0.8}], "agreement": {"margin": 0.05, "all methods": {"on_each_member's_sign": {"agree": 4, "disagree": 0}, "on_each_pair's_order": {"agree": 6, "disagree": 0}}, "RPBE against rev-vdW-DF2": {"on_each_member's_sign": {"agree": 4, "disagree": 0}, "on_each_pair's_order": {"agree": 6, "disagree": 0}, "mean_difference": -0.0125, "mean_absolute_difference_as_percent_of_the_mean_size": 1.6, "mean_absolute_difference_in_changes_between_members_as_percent_of_their_mean_size": 4.7}, "BEEF-vdW against rev-vdW-DF2": {"on_each_member's_sign": {"agree": 4, "disagree": 0}, "on_each_pair's_order": {"agree": 6, "disagree": 0}, "mean_difference": -0.165, "mean_absolute_difference_as_percent_of_the_mean_size": 6.1, "mean_absolute_difference_in_changes_between_members_as_percent_of_their_mean_size": 5.2}, "r²SCAN+rVV10 against rev-vdW-DF2": {"on_each_member's_sign": {"agree": 4, "disagree": 0}, "on_each_pair's_order": {"agree": 6, "disagree": 0}, "mean_difference": -0.02, "mean_absolute_difference_as_percent_of_the_mean_size": 2.6, "mean_absolute_difference_in_changes_between_members_as_percent_of_their_mean_size": 6.5}}}, {"quantity": "the barrier from the shallow state to the deep state, in eV", "methods_and_checks": ["Plane-wave PAW DFT in VASP 6.6.1, with its usual datasets at 450 eV. rev-vdW-DF2 made the structures, from the proposals of the learned potential PET-MAD. RPBE, BEEF-vdW and r²SCAN+rVV10 are single points on those, with all lengths scaled to each one's own lattice. The face is an ideal one, in a small cell with no other defect, and energies are electronic unless they say otherwise. The shallow zone is the first 2 to 3 Å under the face, and the deep one the next as many. The values are for one atom going under, while any others stay on the face. Our check against measurements, mostly quoted ones, had only lone atoms in pure metals, with no halogen and only two on a lattice site. It added the interstitials' zero-point energies. For the deepest H's energy against the enthalpy of solution in the bulk, in 14 cases (H), rev-vdW-DF2 was off by a mean 0.11 eV (24% of their mean size), and by 21% in the changes between them, which met our mark. The first figure is 42% in RPBE, 52% in BEEF-vdW and 23% in r²SCAN+rVV10. For the face's state against the deepest, beside the enthalpy of segregation, in 15 cases (C, S, Si and H), rev-vdW-DF2 was off by a mean 0.29 eV (23% of their mean size), and by 56% in the changes between them, which missed our mark. The first figure is 25% in RPBE, 25% in BEEF-vdW and 30% in r²SCAN+rVV10. Those on a lattice site were off by 0.70 eV (50%) and 0.75 eV (79%), against measurements that we had marked beforehand as weak. For the barriers against measured ones, most of which are of diffusion in the bulk and were set beside the inner hop's, in 15 cases (C, H, N and O), rev-vdW-DF2 was off by a mean 0.24 eV (18% of their mean size), and by 34% in the changes between them, which missed our mark. The first figure is 17% in RPBE, 19% in BEEF-vdW and 19% in r²SCAN+rVV10."], "members": [{"member": "10.1 on each nm²", "note": "The deep state isn't the lowest that was found. A structure with a further guest on another site lies 0.32 eV lower, in rev-vdW-DF2 on the structures' mesh, and such structures weren't sought for themselves. The top before the shallow state may be too high, as another route couldn't be settled in DFT. Its proposed saddle didn't converge.", "rev-vdW-DF2": 2.03, "RPBE": 1.96, "BEEF-vdW": 1.92, "r²SCAN+rVV10": 2.13}, {"member": "14.4 on each nm²", "note": "The state on the face isn't the lowest that was found. A structure with one of the film's atoms moved by over 1.5 Å lies 0.27 eV lower, in rev-vdW-DF2 on the structures' mesh, and such structures weren't sought for themselves.", "rev-vdW-DF2": 2.24, "RPBE": 2.14, "BEEF-vdW": 2.12, "r²SCAN+rVV10": 2.32}], "agreement": {"margin": 0.05, "all methods": {"on_each_member's_sign": {"agree": 2, "disagree": 0}, "on_each_pair's_order": {"agree": 1, "disagree": 0}}, "RPBE against rev-vdW-DF2": {"on_each_member's_sign": {"agree": 2, "disagree": 0}, "on_each_pair's_order": {"agree": 1, "disagree": 0}, "mean_difference": -0.085, "mean_absolute_difference_as_percent_of_the_mean_size": 4.0, "mean_absolute_difference_in_changes_between_members_as_percent_of_their_mean_size": 14.3}, "BEEF-vdW against rev-vdW-DF2": {"on_each_member's_sign": {"agree": 2, "disagree": 0}, "on_each_pair's_order": {"agree": 1, "disagree": 0}, "mean_difference": -0.115, "mean_absolute_difference_as_percent_of_the_mean_size": 5.4, "mean_absolute_difference_in_changes_between_members_as_percent_of_their_mean_size": 4.8}, "r²SCAN+rVV10 against rev-vdW-DF2": {"on_each_member's_sign": {"agree": 2, "disagree": 0}, "on_each_pair's_order": {"agree": 1, "disagree": 0}, "mean_difference": 0.09, "mean_absolute_difference_as_percent_of_the_mean_size": 4.2, "mean_absolute_difference_in_changes_between_members_as_percent_of_their_mean_size": 9.5}}}]}